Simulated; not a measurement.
{"formula": "CrPd6Cu5", "space_group": "Cmmm", "property": "electric field gradients and quadrupole couplings", "method": {"name": "r²SCAN", "program": "our DFT code", "known_error": "In our tests on 74 crystals, none a known magnet or with a U, 83 quadrupole couplings lay typically 10% from the measured ones, but small ones can be far off, and in four salts with nearly degenerate d orbitals Fe's Mössbauer splittings were mostly 1.6 to 3 times too large."}, "notes": ["The gradients are for atoms at rest. Vzz is the tensor's principal value of largest size. A coupling is the size of eQVzz/h, for the isotope's tabulated quadrupole moment Q (Stone, IAEA, INDC(NDS)-0833, 2021). A site's number counts its element's sites in the structure's order.", "The gradients are those of the magnetic state, whose order, uneven filling of the orbitals or slight distortion can give a site a gradient or an asymmetry that the structure's symmetry forbids. Where it makes a site's atoms differ, the largest is given. An NQR line leaves out the hyperfine field of that order, which would split it.", "The remaining notes are on the crystal's structure and ground state.", "r²SCAN can give a metal moments that are too large, or that the real one lacks, and can choose the wrong order."], "caution": "Some of these results are doubtful; see the notes after them.", "values": {"sites": {"Cr": {"Vzz_1e21_V_per_m2": -1.75, "asymmetry": 0.15, "isotope": "53Cr", "quadrupole_coupling_size_MHz": 6.35, "highest_NQR_line_MHz": 3.19}, "Pd1": {"Vzz_1e21_V_per_m2": -3.05, "asymmetry": 0.84, "isotope": "105Pd", "quadrupole_coupling_size_MHz": 48.7, "highest_NQR_line_MHz": 13.2}, "Pd2": {"Vzz_1e21_V_per_m2": 3.94, "asymmetry": 0.07, "isotope": "105Pd", "quadrupole_coupling_size_MHz": 62.9, "highest_NQR_line_MHz": 18.9}, "Cu1": {"Vzz_1e21_V_per_m2": 0.79, "asymmetry": 0.62, "Vzz_axis": "along c", "isotope": "63Cu", "quadrupole_coupling_size_MHz": 4.2, "highest_NQR_line_MHz": 2.23}, "Cu2": {"Vzz_1e21_V_per_m2": -0.4, "asymmetry": 0.12, "Vzz_axis": "along c", "isotope": "63Cu", "quadrupole_coupling_size_MHz": 2.11, "highest_NQR_line_MHz": 1.06}, "Cu3": {"Vzz_1e21_V_per_m2": -0.32, "asymmetry": 0.85, "Vzz_axis": "along a", "isotope": "63Cu", "quadrupole_coupling_size_MHz": 1.7, "highest_NQR_line_MHz": 0.946}}}, "structure": {"cell": {"a": 4.237, "b": 12.677, "c": 6.008}, "sites": [["Cr", "2a", 0, 0, 0], ["Pd", "4l", 0, 0.5, 0.2533], ["Pd", "8n", 0, 0.1672, 0.2514], ["Cu", "2d", 0, 0, 0.5], ["Cu", "4i", 0, 0.3331, 0], ["Cu", "4j", 0, 0.3338, 0.5]], "relaxed_in": "r²SCAN", "starting_structure": "a calculated one from the Alexandria database"}, "ground_state": {"method": "r²SCAN", "program": "our DFT code", "energy_above_hull_meV_per_atom": 0, "magnetic_order": "antiferromagnetic"}, "notes_on_the_results": {"notes": ["At Cu2, a coarser mesh of k-points changes the gradient by 12%.", "At Cu3, a coarser mesh of k-points changes the gradient by 19%.", "By Löwdin's projections, Cu1's d orbitals hold 9.77 electrons, and dxy + dx²−y² − (dxz + dyz)/2 − dz² is +0.02, with z along the axis of Vzz; Cu2's d orbitals hold 9.77 electrons, and dxy + dx²−y² − (dxz + dyz)/2 − dz² is −0.01, with z along the axis of Vzz; Cu3's d orbitals hold 9.78 electrons, and dxy + dx²−y² − (dxz + dyz)/2 − dz² is 0.00, with z along the axis of Vzz. These counts move charge from anions to cations, so they compare only between sites with like neighbours, and to about 0.03 electron. A positive imbalance makes Vzz more positive, but uneven p orbitals, which aren't counted, often outweigh it.", "The gradient at Pd1 and Pd2 is what is left of large parts that cancel. In our repeats of gradients over 0.3 × 10²¹ V/m² that passed our other checks, our DFT code's and VASP's sizes differed by over a quarter at 3 of 36 sites of Pd and 12 of 55 of Pt.", "At Cr, Pd1 and Pd2, a coarser mesh of k-points may change the gradient by up to a quarter, or by 0.04 × 10²¹ V/m² where it is small.", "Where the asymmetry is near 1, Vzz's sign and axis say little."]}, "run_times": {"this_property": ["Our DFT code, r²SCAN single point with electric field gradients, 2 runs (24 atoms, spin-polarised): 94 s (270 k-points) and 1.8 min (576 k-points) on 16 vCPUs (AMD EPYC).", "Our DFT code, r²SCAN single point (24 atoms, 270 k-points, spin-polarised): 2.1 min on 16 vCPUs (AMD EPYC).", "Together these used 88 vCPU-minutes."]}}